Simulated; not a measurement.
{"formula": "C32H16I2N8Sn", "space_group": "P-1", "property": "spin–orbit splittings at the band edges", "method": {"name": "r²SCAN with spin–orbit coupling", "program": "dft", "known_error": "In our tests on 11 semiconductors with no atom heavier than tellurium, r²SCAN's split-off energies were typically 5% under the measured ones (in Carrier and Wei, arXiv:cond-mat/0403409), while its gaps are usually too narrow, and its spin splittings have had only one test against measurement (Sakano et al., arXiv:1205.3005)."}, "notes": ["The bands, and so the gap, were made self-consistent with spin–orbit coupling, with no atom moved.", "The crystal has an inversion, which with time reversal keeps every level twofold, so no band's spins are split.", "Coordinates of k are in the reciprocal axes of the conventional cell."], "caution": "The crystal's structure or ground state is in some doubt; see the notes after the results.", "values": {"r²SCAN_gap_without_the_coupling_eV": 1.17, "r²SCAN_gap_with_the_coupling_eV": 1.17, "valence_top_at": "zone-boundary point k = (0.5, 0.5, 0.5)", "conduction_bottom_at": "Γ", "valence_spin_splitting_meV": 0, "valence_spin_splitting_coefficient_α_eV_Å": 0, "conduction_spin_splitting_meV": 0, "conduction_spin_splitting_coefficient_α_eV_Å": 0}, "structure": {"cell": {"a": 7.532, "b": 8.403, "c": 11.694, "alpha": 73.26, "beta": 75.07, "gamma": 85.9}, "sites": [["Sn", "1a", 0, 0, 0], ["C", "2i", -0.003, 0.2291, 0.16], ["C", "2i", 0.0253, 0.6645, 0.6494], ["C", "2i", 0.0645, 0.7703, 0.7118], ["C", "2i", 0.1011, 0.7036, 0.5229], ["C", "2i", 0.18, 0.9102, 0.649], ["C", "2i", 0.1902, 0.9951, 0.7389], ["C", "2i", 0.1941, 0.325, 0.9597], ["C", "2i", 0.2153, 0.8426, 0.4605], ["C", "2i", 0.257, 0.9469, 0.5229], ["C", "2i", 0.2718, 0.2294, 0.7898], ["C", "2i", 0.3239, 0.4427, 0.8651], ["C", "2i", 0.3705, 0.3837, 0.7597], ["C", "2i", 0.4047, 0.5859, 0.8656], ["C", "2i", 0.4246, 0.3888, 0.3461], ["C", "2i", 0.4973, 0.4664, 0.6539], ["C", "2i", 0.4697, 0.3303, 0.2414], ["N", "2i", 0.0874, 0.9039, 0.8507], ["N", "2i", 0.1175, 0.3344, 0.0731], ["N", "2i", 0.1708, 0.2016, 0.9092], ["N", "2i", 0.2777, 0.1376, 0.7135], ["H", "2i", 0.0621, 0.4436, 0.3014], ["H", "2i", 0.0726, 0.626, 0.4698], ["H", "2i", 0.2717, 0.8679, 0.3619], ["H", "2i", 0.3471, 0.053, 0.4754], ["H", "2i", 0.325, 0.322, 0.4281], ["H", "2i", 0.3715, 0.6301, 0.9471], ["H", "2i", 0.4036, 0.2188, 0.2428], ["H", "2i", 0.4638, 0.5837, 0.4245], ["I", "2i", 0.275, 0.8301, 0.1163]], "relaxed_in": "r²SCAN+rVV10", "starting_structure": "a measured one from the Crystallography Open Database"}, "ground_state": {"method": "r²SCAN+rVV10", "program": "dft", "energy_above_hull_meV_per_atom": 216, "magnetic_order": "none"}, "notes_on_the_results": {"notes": ["Without the coupling, neither edge is a threefold level that lies clear of the other bands, so no split-off energy is given.", "The remaining notes are on the crystal's structure and ground state.", "In our tests on crystals of molecules, so narrow a gap in r²SCAN+rVV10 was typically 25 to 40% narrower than HSE06's, which may itself be too narrow."]}, "run_times": {"this_property": ["r²SCAN single point, 2 runs (59 atoms): 16 s (72 k-points) and 17 s (18 k-points) on 16 vCPUs.", "r²SCAN single point with band energies, 2 runs (59 atoms, 18 k-points): 12 s (bands at 30 k-points) and 24 s (bands at 91 k-points) on 16 vCPUs (AMD EPYC).", "r²SCAN+SOC single point with band energies (59 atoms, 18 k-points, with a search for the band edges over many further k-points): 30 s on 16 vCPUs (AMD EPYC).", "Together these used 26 vCPU-minutes."]}}